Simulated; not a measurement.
{"formula": "Ca2YPaSb4", "space_group": "P2/m", "property": "orbital make-up of the electronic states", "method": {"name": "r²SCAN+rVV10, with Löwdin's projections of the states", "program": "our DFT code", "known_error": "In our tests on 61 crystals, our DFT code and VASP agreed within 0.05 eV on a centre and 1 point on a share nine times in ten, but another choice of orbitals often changes a share by 10 to 60% of itself, and typically moves a centre by 0.1 eV, or by 0.3 for an early metal's d and 0.7 for a metal's p."}, "notes": ["Our DFT code projects the states on free atoms' orbitals, made orthogonal by Löwdin's method, and our own script averages over energy, so counts and shares are approximate.", "A shell's centre is the mean energy of the middle 80% of its filled states, over all its element's atoms, and its marks are the means around their 10% and 90% points. Its count includes its share of the bonds, so a formally empty shell has one too.", "Energies are from the valence-band top, and states are counted down to −12 eV, or −17 for Y 4d, Pa 6d, Sb 5s and Sb 5p. A shell may have gaps between its marks, so its centre is a mean and needn't be a level. Weight in a distant band can pull a mark far out, and the centre too.", "In reality the 5f states of Pa are much changed by spin–orbit coupling and by correlation, which are left out, so their figures are only a rough guide.", "The shares of the highest filled and the lowest empty state are means over any states that are degenerate with them. Those within 0.3 eV can differ, since a flatter band nearby can outweigh that state.", "The rest of the states lies in shells that aren't named, such as most elements' outer s, or in no orbital, as between the atoms. Most metals' empty p shells aren't projected on, so their neighbours' counts and shares take in part of that weight.", "The empty d shell of Ca is projected on for the shares, and not for the counts.", "The d shells of Ca, Y and Pa are wide enough to take in part of the neighbours' states, so their weight in the filled states can be too high.", "These states are calculated without spin–orbit coupling, which would split Sb 5p, and could mix or swap the make-up of the band edges.", "The remaining notes are on the crystal's structure and ground state.", "Few compounds of Pa have been made, so a missing competing phase is likelier than usual.", "The ground state's two gaps alone don't show whether spin–orbit coupling has inverted the bands.", "With spin–orbit coupling a gap in r²SCAN+rVV10 is usually too narrow, unless the bands are inverted, so it needn't be nearer the real one than the gap without."], "caution": "The crystal's structure or ground state is in some doubt; see the notes after the results.", "values": {"filled_shells": {"Y 4d": {"electrons_per_atom": 1.9, "centre_eV": null, "lower_mark_eV": null, "upper_mark_eV": -0.9}, "Pa 6d": {"electrons_per_atom": 3.0, "centre_eV": null, "lower_mark_eV": null, "upper_mark_eV": -1.2}, "Pa 5f": {"electrons_per_atom": 1.6, "centre_eV": -0.91, "lower_mark_eV": -2.2, "upper_mark_eV": -0.3}, "Sb 5s": {"electrons_per_atom": 1.6, "centre_eV": -8.57, "lower_mark_eV": -9.1, "upper_mark_eV": -7.4}, "Sb 5p": {"electrons_per_atom": 4.1, "centre_eV": -1.71, "lower_mark_eV": -3.0, "upper_mark_eV": -0.7}}, "shares_within_0.3_eV_of_the_valence_band_top_percent": {"Sb 5p": 58, "Pa 5f": 29, "Ca 3d": 7, "Pa 6d": 3, "Y 4d": 3, "the rest": 2}, "shares_within_0.3_eV_of_the_conduction_band_bottom_percent": {"Pa 5f": 75, "Pa 6d": 9, "Ca 3d": 7, "Y 4d": 5, "Sb 5p": 2, "the rest": 2}, "shares_of_the_highest_filled_state_percent": {"Sb 5p": 53, "Pa 5f": 46, "the rest": 1}, "shares_of_the_lowest_empty_state_percent": {"Pa 6d": 44, "Ca 3d": 30, "Y 4d": 17, "Sb 5p": 4, "the rest": 4}}, "structure": {"cell": {"a": 7.629, "b": 4.454, "c": 7.7, "beta": 109.33}, "sites": [["Ca", "1a", 0, 0, 0], ["Ca", "1e", 0.5, 0.5, 0], ["Y", "1f", 0, 0.5, 0.5], ["Pa", "1g", 0.5, 0, 0.5], ["Sb", "2m", 0.2516, 0, 0.7367], ["Sb", "2n", 0.2594, 0.5, 0.2645]], "relaxed_in": "r²SCAN+rVV10", "starting_structure": "a calculated one from the Alexandria database"}, "ground_state": {"method": "r²SCAN+rVV10", "program": "our DFT code", "energy_above_hull_meV_per_atom": 7, "magnetic_order": "none"}, "notes_on_the_results": {"notes": ["Part of Y 4d lies far down, among the s bands, which pull its lower mark down to −7.4 eV, and can pull its centre too, which comes out at −2.11 eV, so neither is given as a value.", "Part of Pa 6d lies far down, among the s bands, which pull its lower mark down to −8.6 eV, and can pull its centre too, which comes out at −2.86 eV, so neither is given as a value.", "The remaining notes are on the crystal's structure and ground state.", "In r²SCAN+rVV10, a gap as narrow as this crystal's is often half the real one, or less."]}, "run_times": {"this_property": ["Our DFT code, r²SCAN+rVV10 single point with density of states, 2 runs (8 atoms, 112 k-points, 832-point k-mesh for the density of states): 53 to 61 s each on 16 vCPUs (Intel Xeon).", "Of these, the runs added for the analysis of the shells (methods run: r²SCAN+rVV10) used 16 vCPU-minutes.", "Of these, the runs added for the analysis of the band edges (methods run: r²SCAN+rVV10) used 14 vCPU-minutes.", "A calculation may also rest on runs that weren't added for it."]}}